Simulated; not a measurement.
{"formula": "NiMoO4", "space_group": "P2/c", "property": "core-level binding energy in X-ray photoemission", "of": {"line": "O 1s"}, "method": {"name": "r²SCAN+U (U = 2.4 eV on Ni and 2.7 eV on Mo) without the valence electrons' spin–orbit coupling, with a core electron taken out of one atom in a supercell of 96 atoms, and the valence electrons relaxed (ΔSCF)", "program": "dft", "known_error": "We have set no line with a U against a measurement. Without one, r²SCAN's own energies in crystals with a gap were usually too high, by up to 1.3 eV for a 1s line and 3.8 for others."}, "notes": ["The spins were started in the crystal's antiferromagnetic order.", "Counted from the valence band's top, an energy tells as much of that top as of the atom's charge, and a spectrum that is counted from the Fermi level would lie higher.", "The sites of O are numbered as the structure lists them, and a value without a site is the mean over its atoms.", "The energies are the calculation's own, with no measured line to set their scale. In the supercell, the DFT code's search for a lower state of the electrons was off. Satellites, vibrations and surfaces are left out.", "The remaining notes are on the crystal's structure and ground state.", "In our tests on oxides of divalent Mn or Ni, the gap in r²SCAN with a U was mostly too narrow, by up to 1.8 eV.", "r²SCAN+U can choose the wrong magnetic order, or give one to a crystal that really has none."], "values": {"binding_energy_from_the_valence_band_top_eV": 528.13, "binding_energy_from_the_valence_band_top_by_site_eV": {"O1": 528.38, "O2": 527.88}, "counted_from": "the valence band's top"}, "structure": {"cell": {"a": 4.603, "b": 5.687, "c": 4.871, "beta": 90.77}, "sites": [["Ni", "2e", 0, 0.1611, 0.25], ["Mo", "2f", 0.5, 0.6862, 0.25], ["O", "4g", 0.2425, 0.122, 0.9056], ["O", "4g", 0.2798, 0.3922, 0.4341]], "relaxed_in": "r²SCAN+U (U = 2.4 eV on Ni and 2.7 eV on Mo)", "starting_structure": "a calculated one from the Materials Project"}, "ground_state": {"method": "r²SCAN+U", "program": "dft", "energy_above_hull_meV_per_atom": 0, "magnetic_order": "antiferromagnetic"}, "notes_on_the_results": {"notes": ["The same calculation in plain r²SCAN gives a mean of 528.55 eV.", "The hole leaves the supercell charged. The DFT code adds 0.33 eV for its periodic images, with the electrons' permittivity of 5.8 to 6.9 that it gives in PBEsol+U."]}, "run_times": {"this_property": ["r²SCAN+U single point (24 atoms, 16 k-points, spin-polarised): 15 s on 4 vCPUs (AMD EPYC).", "PBEsol+U DFPT permittivity and Born charges with their ground state (24 atoms, 72 k-points, further k-points of its own for the field's response, spin-polarised): 83 s on 16 vCPUs (AMD EPYC).", "pydefect, image-charge correction: 2 s on 4 vCPUs (AMD EPYC).", "r²SCAN+U ΔSCF core-level binding energy from a ground state and a core-hole run, 2 runs (96 atoms, 4 k-points, spin-polarised): 3.6 min each on 16 vCPUs (AMD EPYC).", "r²SCAN single point (24 atoms, 16 k-points, spin-polarised): 15 s on 4 vCPUs (AMD EPYC).", "r²SCAN ΔSCF core-level binding energy from a ground state and a core-hole run, 2 runs (96 atoms, 4 k-points, spin-polarised): 3.1 to 4.1 min each on 16 vCPUs (AMD EPYC).", "Together these used 4.3 vCPU-hours."]}}